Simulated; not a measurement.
{"formula": "Y6GeS4", "space_group": "Cmcm", "property": "Bader charges", "method": {"name": "r²SCAN, with Bader's analysis of the density", "program": "our DFT code", "known_error": "In our tests on over 100 crystals, our DFT code's and VASP's mean charges of an element differed by 0.01 e in the median, and by about 0.3 e at most, in perchlorates, where our DFT code's match a calculation with all the electrons."}, "notes": ["Sites are numbered by element in the order of the structure's list, and are given only where an element's atoms differ by 0.05 e or more.", "A Bader charge is not an oxidation state: in a salt it's usually smaller, and in an alloy it also counts how the atoms share the space.", "Our own script averages the atoms' charges, and gives any maximum of the density on a bond between two like atoms of a non-metal or metalloid to those atoms.", "Electrons between the atoms, as in an electride, count as an atom's unless the density has a maximum there."], "structure": {"cell": {"a": 3.957, "b": 12.801, "c": 19.808}, "sites": [["Y", "4a", 0, 0, 0], ["Y", "4c", 0, 0.1698, 0.25], ["Y", "8f", 0, 0.2723, 0.5854], ["Y", "8f", 0, 0.4513, 0.165], ["Ge", "4c", 0, 0.8345, 0.25], ["S", "8f", 0, 0.0905, 0.124], ["S", "8f", 0, 0.3621, 0.0402]], "relaxed_in": "r²SCAN", "starting_structure": "a calculated one from the Alexandria database"}, "values": {"mean_charges_e": {"Y": 1.55, "Ge": -2.34, "S": -1.73}, "charges_of_unlike_sites_e": {"Y1": 1.75, "Y2": 1.48, "Y3": 1.67, "Y4": 1.35}, "mean_basin_volumes_Å3": {"Y": 17.5, "Ge": 37.9, "S": 27.0}}, "ground_state": {"method": "r²SCAN", "program": "our DFT code", "energy_above_hull_meV_per_atom": 24, "magnetic_order": "none"}, "run_times": {"this_property": ["Our DFT code, r²SCAN single point with Bader charges (22 atoms, 216 k-points): 27 s on 16 vCPUs (AMD EPYC)."]}}